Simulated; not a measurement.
{"formula": "Ga2AlSb3", "space_group": "I-4m2", "property": "point defect", "of": {"defect": "Cr on Ga's site"}, "method": {"name": "r²SCAN+rVV10 supercell at one k-point, searched from several starting structures in PBEsol, corrected for its size, and set against HSE06's band edges", "program": "VASP 6.6.1, with our DFT code for the band edges and the permittivity, and pydefect 0.10.1 for the correction", "known_error": "Twenty-nine levels of Ti to Cu, nearly all in tetrahedral semiconductors, were 0.2 eV from measured ones on average, but both in gaps of over 3.5 eV were 0.8 too high; formation energies were 0.5 eV off for Schottky and Frenkel pairs, nearly all in halides, and a like calculation of neutral oxygen vacancies was 0.8 eV off."}, "notes": ["Charges from +3 to −3 were calculated, in a supercell of 54 atoms whose images lie 13.0 Å apart. There, at one mean-value k-point, away from Γ, VASP relaxed 39 defect structures with PBEsol, and then, with r²SCAN+rVV10, the best at each charge that the defect held. A relaxation stops, often at its first step in the second functional, once it is predicted to gain under 4 meV more in the first or 8 meV in the second, and that gain is counted. One that runs out of steps may have up to 50 meV left. The size correction (after Kumagai and Oba) uses a static permittivity of 14.3 to 14.4 by axis.", "Only the nearest neighbours are listed, so longer bonds may be left out.", "The remaining notes are on the crystal's structure and ground state.", "Without spin–orbit coupling, a narrow gap in r²SCAN+rVV10 of a compound of Sb, Te, Hg or Tl can be too wide as well as too narrow.", "With spin–orbit coupling a gap in r²SCAN+rVV10 is usually too narrow, so it needn't be nearer the real one than the gap without."], "caution": "Some of these results are doubtful; see the notes after them.", "values": {"stable_charges": null, "transition_levels": null, "formation_energy_with_fermi_level_at_valence_band_top_eV": null, "formation_energy_with_fermi_level_in_mid_gap_eV": null}, "structure": {"cell": {"a": 4.329, "c": 18.37}, "sites": [["Ga", "4e", 0, 0, 0.3328], ["Al", "2a", 0, 0, 0], ["Sb", "2c", 0, 0.5, 0.25], ["Sb", "4f", 0, 0.5, 0.584]], "relaxed_in": "r²SCAN+rVV10", "starting_structure": "a guess, made by putting other elements into another crystal's structure, and relaxing or resizing it with learned potentials"}, "ground_state": {"method": "r²SCAN+rVV10", "program": "our DFT code", "energy_above_hull_meV_per_atom": 3, "magnetic_order": "none"}, "notes_on_the_results": {"notes": ["The band edges are HSE06's, by our DFT code, 1.2 eV apart. Aligned by the mean electrostatic potential, HSE06's valence-band top lies 0.16 eV below r²SCAN+rVV10's, and its conduction-band bottom 0.19 eV above r²SCAN+rVV10's, whose gap is 0.83 eV with the supercell's settings. These values leave out spin–orbit coupling, which narrows the ground state's gap by 0.21 eV. Unless it is said below, a deep level stays put while those edges move, so its depth changes by that edge's shift.", "The defect's levels aren't settled, since at a charge of +3 a run didn't finish or didn't settle.", "The study goes on without counting those runs of the defect, so none of the numbers below is settled. That leaves no calculated state at a charge of +3, though one there may be stable. It may lie far lower, so any formation energy below may be far too high, and any charge beyond those that were calculated is a guess. As the Fermi level rises through the gap, the defect's charge goes from 0 to −1, then −2. (0/−1) lies 0.49 eV above the valence-band top and 0.69 eV below the conduction-band bottom. (−1/−2) lies 1.17 eV above the valence-band top and 0.01 eV below the conduction-band bottom.", "At a charge of 0, with three unpaired electrons and 84% of the atoms' spin on one Cr, it has 4 Sb at 2.64 to 2.67 Å, where Ga had 4 Sb at 2.65 Å. At a charge of −1, with four unpaired electrons and 89% of the atoms' spin on one Cr, it has 4 Sb at 2.65 Å, where Ga had 4 Sb at 2.65 Å. At a charge of −2, with five unpaired electrons and 89% of the atoms' spin on one Cr, it has 4 Sb at 2.63 Å, where Ga had 4 Sb at 2.65 Å.", "Formation energy, not settled: 1.29 eV with the Fermi level in mid-gap (1.39 eV at the valence-band top and 0.69 eV at the conduction-band bottom), under the conditions of growth that favour the defect most, with chemical potentials, counted from the elements at 0 K, of −0.30 eV for Cr and −0.41 eV for Ga, in equilibrium with solid GaSb from the Materials Project and solid CrSb from the Materials Project. These energies put the crystal 3 meV per atom above its competing phases of other formulas, which is within the functional's error, so it is taken as level with them, which narrows the chemical potentials' range or fixes them.", "At a charge of 0 the defect can capture an electron from the conduction-band bottom, which frees 0.69 eV. Its luminescence isn't settled, since its levels aren't, so these numbers are only for information. The atoms then move, by 2.9 amu^½ Å in mass-weighted distance, and give 0.12 eV to phonons, so the emission peaks at 0.57 eV. By the forces that set off that motion, the phonons' mean energy is 22 meV, and so the Huang–Rhys factor is 5.7. That makes the band 0.12 eV wide at half its height in the cold, and 0.19 eV at 300 K. The two states' parabolas cross 0.65 eV up, which is the classical barrier to capture without light. Any error in HSE06's gap passes into these energies.", "Where Cr has a partly filled d or f shell, its levels are less sure, since r²SCAN misplaces such a shell. At a charge of +1 a state with four unpaired electrons lay lowest in PBEsol, but had some of its charge in a band. So the one that was kept, with two unpaired electrons, may be an excited state, and that charge more stable than it seems. That near the conduction-band bottom, and at so high a charge, (−1/−2) may not lie in the gap at all, given the error of the correction for the cell's size."]}, "run_times": {"this_property": ["Our DFT code, r²SCAN single point, 2 runs (6 atoms): 6 s (64 k-points) and 9 s (243 k-points) on 4 vCPUs (AMD EPYC).", "Our DFT code, r²SCAN single point with band energies, 3 runs (6 atoms, 147 k-points): from 7 s (bands at 4 k-points) to 14 s (bands at 92 k-points) on 4 vCPUs (AMD EPYC), summing to 29 s.", "Our DFT code, HSE06 single point with band energies (6 atoms, 147 k-points, bands at 3 k-points): 72 s on 16 vCPUs (AMD EPYC).", "Our DFT code, r²SCAN DFPT Γ-point phonons, permittivity and Born charges with their ground state (6 atoms, 147 k-points, 1,176-point k-mesh for the density and further k-points of its own for the field's response): 53 s on 16 vCPUs (AMD EPYC).", "pydefect, finite-size charge corrections, 44 runs: 2 to 3 s each on 4 vCPUs, summing to 1.7 min.", "Its runs, timed or not, include those on the perfect crystal, and any on an element, but not those behind its hull of competing phases."]}}